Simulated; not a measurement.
{"formula": "GaVO4", "space_group": "I-4", "property": "surface energy and band edges", "of": {"face": "(1 1 0)", "terminations": ["half a plane of O, with Ga at 0.62 Å beneath it as cut", "half a plane of O, with O at 0.75 Å and V at 1.29 Å beneath it as cut"]}, "method": {"name": "r²SCAN on a slab", "program": "dft"}, "notes": ["The cut leaves half of one plane on each side, and a face that ends in a whole plane can have very different values.", "The cut breaks 4.9 Ga–O (1.82 Å) and 1.6 V–O (1.70 Å) bonds per nm², for the two new faces together.", "The slab's two sides differ, so its energy and stress are their means, and any pair of numbers is in the order of the terminations.", "The slab is bare and stoichiometric. A learned potential (PET-OMat) chose its cut.", "The remaining notes are on the crystal's structure and ground state.", "In our tests on thirteen oxides of pentavalent V, the gap in r²SCAN was from 13% narrower than the measured one to 30% wider, and more often wider."], "caution": "Some of these results are doubtful; see the notes after them.", "structure": {"cell": {"a": 5.391, "c": 8.034}, "sites": [["Ga", "2a", 0, 0, 0], ["V", "2c", 0, 0.5, 0.25], ["O", "8g", 0.0981, 0.2597, 0.1292]], "relaxed_in": "r²SCAN", "starting_structure": "a calculated one, made by putting other elements into a structure from the Materials Project or the Crystallography Open Database and relaxing it with the learned potential PET-OMat", "slab": {"atoms": 72, "thickness_A": 22.9, "surface_cell": {"a": 7.62, "b": 8.03, "gamma": 90.0}}}, "values": {"mean_surface_energy_J_per_m2": null, "ionisation_energy_eV": null, "electron_affinity_eV": null}, "ground_state": {"method": "r²SCAN", "program": "dft", "energy_above_hull_meV_per_atom": 37, "magnetic_order": "none"}, "notes_on_the_results": {"notes": ["As cut, the slab has an electric field inside, from a polar cut or from charge that passes between its sides, and it wasn't relaxed. Another termination of this face needn't have one. Such a field tilts a slab's levels, and makes its energy depend on its thickness. So its figures are unreliable, and none is given as a value.", "The remaining notes are on the crystal's structure and ground state.", "The crystal lies 37 meV per atom above another structure of this formula, one built by analogy with a form of InVO₄, in space group Cmcm."], "on_the_method": {"known_error": "None applies, since it gives no value."}}, "run_times": {"this_property": ["The learned potential PET-OMat, first guess at the structure, which DFT may not use (6 atoms): 8 s on 4 vCPUs (AMD EPYC).", "The learned potential PET-OMat, screening and relaxations of candidate slabs, 3 runs (at most 128 atoms): from 97 s (1 face) to 6.8 min (13 faces) on 16 vCPUs, summing to 10 min.", "r²SCAN relaxation in a fixed cell, 5 runs (cell with vacuum): from 25 s (42 atoms, 6 k-points, 5 steps) to 1.7 min (48 atoms, 6 k-points, 8 steps) on 16 vCPUs (Intel Xeon), summing to 4.8 min.", "r²SCAN single point, 6 runs: from 9 s (6 atoms, 108 k-points) to 53 s (30 atoms, 12 k-points, cell with vacuum) on 4 vCPUs (Intel Xeon), summing to 2.4 min.", "r²SCAN single point, 8 runs: from 14 s (30 atoms, 12 k-points, cell with vacuum) to 9.3 min (72 atoms, 56 k-points, cell with vacuum) on 16 vCPUs, summing to 13 min.", "r²SCAN single point with band energies, 2 runs (42 atoms, 12 k-points, cell with vacuum): 60 s (bands at 22 k-points) and 80 s (bands at 29 k-points) on 16 vCPUs (Intel Xeon).", "r²SCAN single point with band energies (6 atoms, 4×4×4 k-mesh, bands at 1 k-point): 4 s on 4 vCPUs (Intel Xeon).", "HSE06 single point with band energies (6 atoms, 4×4×4 k-mesh, bands at 1 k-point): 12 s on 16 vCPUs (AMD EPYC).", "HSE06 single point, 2 runs (30 atoms, 6 k-points, cell with vacuum): 35 to 40 s each on 16 vCPUs (Intel Xeon).", "Together these used 8.6 vCPU-hours.", "These runs were for 4 cuts of its faces together."]}}